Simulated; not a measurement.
{"formula": "CrAu6Zn2", "space_group": "P-1", "property": "orbital make-up of the electronic states", "method": {"name": "r²SCAN, with Löwdin's projections of the states", "program": "our DFT code", "known_error": "In our tests on 61 crystals, our DFT code and VASP agreed within 0.05 eV on a centre and 1 point on a share nine times in ten, but another choice of orbitals often changes a share by 10 to 60% of itself, and typically moves a centre by 0.1 eV, or by 0.3 for an early metal's d and 0.7 for a metal's p."}, "notes": ["Our DFT code projects the states on free atoms' orbitals, made orthogonal by Löwdin's method, and our own script averages over energy, so counts and shares are approximate.", "A shell's centre is the mean energy of the middle 80% of its filled states, over all its element's atoms, and its marks are the means around their 10% and 90% points. Its count includes its share of the bonds, so a formally empty shell has one too.", "In our tests against measurement (in arXiv:1505.05245 and arXiv:2007.11150), r²SCAN put the d states of Zn and Cd 1.6 to 3.2 eV too high.", "Energies are from the Fermi level, and states are counted down to −12 eV, or −17 for Cr 3d and Zn 3d. A shell may have gaps between its marks, so its centre is a mean and needn't be a level. Weight in a distant band can pull a mark far out, and the centre too.", "Densities of states are of both spins, and are converged to about 5%, except beside narrow peaks and in dips. Those at the Fermi level are averaged over about 0.1 eV, so beside a steep edge they take in its tail.", "These states are calculated without spin–orbit coupling, which would split Au 5d.", "The remaining notes are on the crystal's structure and ground state.", "r²SCAN puts the magnetic metals Cr, Fe and Co too low in energy beside many of their compounds, so one that has been made can seem unstable, most of all where that element is among its competing phases.", "r²SCAN can give a metal moments that are too large, or that the real one lacks, and can choose the wrong order."], "caution": "Some of these results are doubtful; see the notes after them.", "values": {"filled_shells": {"Cr 3d": {"electrons_per_atom": 5.0, "centre_eV": -1.63, "lower_mark_eV": -4.8, "upper_mark_eV": -0.6}, "Au 5d": {"electrons_per_atom": 9.8, "centre_eV": -4.76, "lower_mark_eV": -6.6, "upper_mark_eV": -2.9}, "Zn 3d": {"electrons_per_atom": 10.0, "centre_eV": -7.74, "lower_mark_eV": -8.0, "upper_mark_eV": -6.7}}, "states_at_the_fermi_level_per_eV_per_atom": 0.29, "mean_states_per_eV_per_atom_in_ranges_from_the_fermi_level": {"−1.5 to 0 eV": 0.49, "−0.3 to 0 eV": 0.3, "0 to 0.3 eV": 0.28, "0 to 1.5 eV": 0.29}, "shares_at_the_fermi_level_percent": {"Cr 3d": 18, "Au 5d": 16, "the rest": 66}, "states_at_the_fermi_level_per_eV_per_atom_of_its_element": {"Cr 3d": 0.46, "Au 5d": 0.07, "Zn 3d": 0.005}}, "structure": {"cell": {"a": 4.868, "b": 7.72, "c": 8.495, "alpha": 70.98, "beta": 85.31, "gamma": 80.79}, "sites": [["Cr", "2i", 0.2047, 0.3673, 0.1124], ["Au", "2i", 0.0225, 0.1916, 0.4486], ["Au", "2i", 0.1198, 0.5905, 0.3384], ["Au", "2i", 0.241, 0.7467, 0.9935], ["Au", "2i", 0.3032, 0.1424, 0.8921], ["Au", "2i", 0.3411, 0.5292, 0.7708], ["Au", "2i", 0.4386, 0.9303, 0.6721], ["Zn", "2i", 0.1247, 0.9758, 0.2171], ["Zn", "2i", 0.4568, 0.3031, 0.5495]], "relaxed_in": "r²SCAN", "starting_structure": "a calculated one from the Alexandria database"}, "ground_state": {"method": "r²SCAN", "program": "our DFT code", "energy_above_hull_meV_per_atom": 28, "magnetic_order": "antiferromagnetic"}, "notes_on_the_results": {"notes": ["Within 1.5 eV of the Fermi level the density of states, per eV and atom and averaged over about 0.1 eV, is highest (0.71) at −1.15 eV. Within 1.5 eV of the Fermi level it is lowest (0.27) at +0.05 eV.", "The rest of the states lies in shells that aren't named, such as most elements' outer s, or in no orbital, as between the atoms. At the Fermi level it is so large that the named shells are a poor description. Most metals' empty p shells aren't projected on, so their neighbours' counts and shares take in part of that weight.", "The remaining notes are on the crystal's structure and ground state.", "The crystal's relaxation began in space group C2/c with 18 atoms in the primitive cell, and didn't keep that symmetry."]}, "run_times": {"this_property": ["Our DFT code, r²SCAN single point with density of states (36 atoms, 5×5×5 k-mesh, 576-point k-mesh for the density of states, spin-polarised): 34 min on 16 vCPUs (Intel Xeon)."]}}